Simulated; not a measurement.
{"formula": "K3NaVCl6", "space_group": "R-3c", "property": "orbital make-up of the electronic states", "method": {"name": "r²SCAN+U+rVV10 (U = 1 eV on V), with Löwdin's projections of the states", "program": "our DFT code", "known_error": "In our tests on eleven compounds of Cr to Ni, VASP's U, which acts on other orbitals than our DFT code's, gave the d states 1 to 9 points more of the valence edge, in one made the lowest empty state another band's, and moved the d states' centre up by up to 0.4 eV and the anion's p down by up to 0.6 in the five where those were compared, while another choice of orbitals often changes a share by 10 to 60% of itself."}, "notes": ["Our DFT code projects the states on free atoms' orbitals, made orthogonal by Löwdin's method, and our own script averages over energy, so counts and shares are approximate.", "A shell's centre is the mean energy of the middle 80% of its filled states, over all its element's atoms, and its marks are the means around their 10% and 90% points. Its count includes its share of the bonds, so a formally empty shell has one too.", "Energies are from the valence-band top, and states are counted down to −17 eV. A shell may have gaps between its marks, so its centre is a mean and needn't be a level. Weight in a distant band can pull a mark far out, and the centre too.", "The U lowers the filled states of the shell that it acts on and raises the empty ones, so these figures depend on its size.", "The shares of the highest filled and the lowest empty state are means over any states that are degenerate with them. Those within 0.3 eV can differ, since a flatter band nearby can outweigh that state.", "The rest of the states lies in shells that aren't named, such as most elements' outer s, or in no orbital, as between the atoms. Most metals' empty p shells aren't projected on, so their neighbours' counts and shares take in part of that weight.", "The remaining notes are on the crystal's structure and ground state.", "In our tests on five chlorides and bromides, the gap in r²SCAN with a U was up to 1.5 eV too narrow.", "r²SCAN+U+rVV10 can choose the wrong magnetic order, or give one to a crystal that really has none."], "values": {"filled_shells": {"K 3p": {"electrons_per_atom": 6.0, "centre_eV": -13.29, "lower_mark_eV": -13.4, "upper_mark_eV": -13.2}, "V 3d": {"electrons_per_atom": 3.6, "centre_eV": -0.85, "lower_mark_eV": -4.0, "upper_mark_eV": 0.0}, "Cl 3p": {"electrons_per_atom": 5.7, "centre_eV": -3.3, "lower_mark_eV": -4.3, "upper_mark_eV": -2.5}}, "shares_within_0.3_eV_of_the_valence_band_top_percent": {"V 3d": 87, "Cl 3p": 12, "the rest": 2}, "shares_within_0.3_eV_of_the_conduction_band_bottom_percent": {"V 3d": 79, "Cl 3p": 12, "the rest": 9}, "shares_of_the_highest_filled_state_percent": {"V 3d": 86, "Cl 3p": 12, "the rest": 1}, "shares_of_the_lowest_empty_state_percent": {"V 3d": 81, "Cl 3p": 11, "the rest": 8}}, "structure": {"cell": {"a": 11.872, "c": 13.723}, "sites": [["K", "18e", 0.3786, 0, 0.25], ["Na", "6a", 0, 0, 0.25], ["V", "6b", 0, 0, 0], ["Cl", "36f", 0.028, 0.1819, 0.391]], "relaxed_in": "r²SCAN+U+rVV10 (U = 1 eV on V)", "starting_structure": "a guess, made by putting other elements into another crystal's structure, and relaxing or resizing it with learned potentials"}, "ground_state": {"method": "r²SCAN+U+rVV10", "program": "our DFT code", "energy_above_hull_meV_per_atom": 0, "magnetic_order": "antiferromagnetic"}, "notes_on_the_results": {"notes": ["The highest energy at which K 3p holds most of the states is −13.16 eV, and the next band begins 8.10 eV above that."]}, "run_times": {"this_property": ["Our DFT code, r²SCAN+U+rVV10 single point with density of states (22 atoms, 3×3×3 k-mesh, 7×7×7 k-mesh for the density of states, spin-polarised): 92 s on 16 vCPUs (Intel Xeon)."]}}